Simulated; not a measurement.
{"formula": "Sc2S3", "space_group": "Fddd", "property": "point defect", "of": {"defect": "Mg on Sc's site", "site": ["Sc", "16g", 0.125, 0.125, 0.3775]}, "method": {"name": "HSE06 supercell at one k-point, with the atoms held where r²SCAN left them after a search in PBEsol, and corrected for its size", "program": "VASP 6.6.1, with our DFT code for the band gap and the permittivities, and pydefect 0.10.1 for the correction", "known_error": "Only two deep acceptors' levels were checked, which were 0.06 and 0.13 eV deeper than measured."}, "notes": ["Only the nearest neighbours are listed, so longer bonds may be left out.", "A shallow level's depth isn't the hybrid's own, since the model takes its mass and permittivity from the study in r²SCAN.", "The remaining notes are on the crystal's structure and ground state.", "The gap in r²SCAN is typically 20 to 30% too narrow, by our tests."], "caution": "Some of these results are doubtful; see the notes after them.", "structure": {"origin_choice": 2, "cell": {"a": 7.414, "b": 10.418, "c": 22.121}, "sites": [["Sc", "16g", 0.125, 0.125, 0.0414], ["Sc", "16g", 0.125, 0.125, 0.3775], ["S", "16e", 0.3654, 0.125, 0.125], ["S", "32h", 0.1166, 0.3702, 0.2056]], "relaxed_in": "r²SCAN", "starting_structure": "a calculated one from the Materials Project"}, "values": {"host_band_gap_eV": 1.99, "stable_charges": [0, -1], "transition_levels": [{"charges": "0/-1", "above_valence_band_eV": 0.02, "below_conduction_band_eV": 1.97, "kind": "shallow acceptor"}]}, "ground_state": {"method": "r²SCAN", "program": "our DFT code", "energy_above_hull_meV_per_atom": 0, "magnetic_order": "none"}, "notes_on_the_results": {"notes": ["Charges from +1 to −1 were calculated, in a supercell of 60 atoms whose images lie 10.4 Å apart. There, at one mean-value k-point, away from Γ, VASP relaxed eight defect structures with PBEsol, and then, with r²SCAN, the best at each charge that the defect held. A relaxation stops, often at its first step in the second functional, once it is predicted to gain under 4 meV more in the first or 8 meV in the second, and that gain is counted. One that runs out of steps may have up to 50 meV left. The size correction (after Kumagai and Oba) uses a static permittivity of 19 to 20 by axis. Of two sites it is on the one that is lowest at a charge of −1, by 0.10 eV in PBEsol. Its other charges were started only there, and on another site its levels may differ.", "VASP then ran HSE06 on three of the defect's structures and on the perfect cell, with the atoms held. Those are the states that were stable in r²SCAN or might become so, and the hybrid hasn't tested any other charge. The valence-band top is the perfect cell's highest level, moved by r²SCAN's step from its k-point to the true top, and the gap of 2.0 eV is HSE06's by our DFT code.", "As the Fermi level rises through the gap, the defect's charge goes from 0 to −1. (0/−1) is shallow: no deeper state of its hole was found, and a hydrogen-like model with a calculated band mass of 0.66 free-electron masses binds it by roughly 0.024 eV. No positive state was found to be stable in the gap (though +1 misses by under 0.01 eV).", "Counting from the valence-band top, the study from r²SCAN's energies, in the same gap, has (0/−1) shallow, about 0.024 eV from the valence-band top by a hydrogen-like model.", "At a charge of −1, it has 6 S at 2.57 to 2.64 Å, where Sc had 6 S at 2.57 to 2.61 Å.", "In HSE06 some of the charge is in a band at a charge of 0, so that state is left out.", "These further numbers aren't settled. A state at a charge of 0 isn't counted, since some of the charge is in a band. If it is counted, then by HSE06's own states, at +1, 0 and −1, (0/−1) lies 0.06 eV above the valence-band top. The energy of so spread a hole depends on the cell. At its one k-point, the perfect crystal's highest filled level lies 0.16 eV below the valence-band top, and the hole gains up to 0.10 eV by exchange with itself."]}, "run_times": {"this_property": ["Our DFT code, r²SCAN single point (20 atoms, 24 k-points): 10 s on 4 vCPUs (AMD EPYC).", "Our DFT code, HSE06 single point (20 atoms, 48 k-points): 1.7 min on 32 vCPUs (AMD EPYC).", "Our DFT code, r²SCAN single point with band energies (20 atoms, 63 k-points, bands at 4 k-points): 13 s on 4 vCPUs (AMD EPYC).", "Our DFT code, r²SCAN DFPT Γ-point phonons, permittivity and Born charges with their ground state (20 atoms, 48 k-points, further k-points of its own for the field's response): 70 s on 16 vCPUs (AMD EPYC).", "pydefect, finite-size charge corrections, 13 runs: 2 to 4 s each on 4 vCPUs (AMD EPYC), summing to 32 s.", "Its runs, timed or not, include those on the perfect crystal, and the semilocal search for the defect's structures."]}}